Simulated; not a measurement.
{"material": "amorphous ZnSnO₃", "defect": "La in place of Sn", "method": "These results are calculated by density functional theory, in the hybrid HSE06 unless a key names another functional. The film is modelled by 6 periodic cells, with no surface, which were chosen from 8 for a low energy and a wide gap. First the learned potential PET-MAD-S 1.6 quenched them from the melt at about 60 K/ps, with springs to keep hot anions from pairing. r²SCAN then aged each by keeping whichever of over 100 local disturbances lowered it, and r²SCAN+rVV10 relaxed it to zero stress. Plain r²SCAN then relaxed its atoms once more. Each site is a random Sn atom of a cell. The film only relaxes about the defect, and isn't melted or annealed with it, so an impurity that was there during growth may be bonded otherwise. Our plane-wave PAW DFT code relaxed each charge at fixed volume and spin, first in r²SCAN (500 eV) from distorted starts and from the neighbouring charges' structures, and then in HSE06 (450 eV) from the best of those, at the k-point (¼, ¼, ¼), with Γ too for the band edges. Spin–orbit coupling and zero-point motion are left out. Charged cells have Kumagai and Oba's correction, and vertical levels that of Gake et al., both in our own code, with the film's dielectric constants from perturbation theory in r²SCAN, at Γ in one to three of its cells.", "known_error": "In our tests, mostly on vacancies, H and main-group guests in oxides and nitrides, a site's thermodynamic level in HSE06 moved by 0.05 eV in VASP at the same structures (root mean square), by 0.2 in a cell four times as large, and by 0.2 with 60% more starts, which moved a mean of six sites by 0.1. Most hardly moved, and a few by 1 eV or more. Those starts moved HSE06's vertical levels by 0.4 eV, and formation energies in both HSE06 and r²SCAN by 0.2, apart from two sites in Si₃N₄. Where we compared them, HSE06's gaps of such cells lay from about 1.5 eV under measured ones (SiO₂ and AlN) to about 1 over (Nb₂O₅), so whether a level near an edge is in a real film's gap isn't settled.", "check_against_measurements": "In HSE06, eleven vertical levels in amorphous oxides were 0.9 eV from measured absorption, photoemission and detrapping energies (root mean square), which misses our bar of 0.6, though an absorption also has the attraction that these leave out. The error in a change was 1.2 eV, against 2.1 for predicting none. HSE06's thermodynamic levels in two silicate glasses failed against redox potentials in melts: under 80% of pairs were in order, and changes were worse than predicting none. A melt compensates each charge and these cells don't, and the errors follow the defect's charge, by about 1 eV for each unit.", "definitions": "A level is the Fermi level at which two relaxed charges are equal in energy, whatever barrier lies between them. A vertical level keeps the atoms of its first charge, and has no attraction between electron and hole. Each method's edges are its own highest filled and lowest empty levels of the same cell with nothing added. They can be tail states, and they and the film's own traps can lie on the miscoordinated atoms that a fast quench leaves. U is the level at which a charge gains an electron less that at which it loses one. It is given only at sites where every carrier is on or beside the defect, and the spin on the La changes in both steps with no bond between anions made or broken, so its mean needn't be the difference of the mean levels. A carrier counts as spread if under about half of it lies in a sphere of 15 atoms' volume. So small a cell can't hold a shallow, hydrogen-like state. A state with no unpaired electron is spin-restricted. Each method has its own state of each charge, which is the lowest that it found, except that one with a spread carrier has to be 0.7 eV lower to count, and one with a carrier trapped elsewhere 0.5 eV. Charges that weren't tried can be lower, as the film itself can trap further carriers. A bond is any contact within 0.45 Å of the covalent radii's sum that no third atom bridges at over 80°. Formation energies have the Fermi level at the method's own valence edge, and exchange atoms with double hcp La and grey Sn. They leave out what the glass itself gained, where undoing the defect shows a gain. If the La held all the change, its formal valence would be the charge plus 4. An atom's spin or share is that in its Voronoi cell.", "charges_tried": ["0", "−1"], "site": "2 of 6", "place_angstrom": [8.54, 6.44, 9.51], "bonds_of_the_Sn_that_was_there_in_r2scan": "O at 2.01, O at 2.02, O at 2.04, O at 2.06, O at 2.13, O at 2.45 Å", "the_host_cells_atoms_by_number_of_bonds_in_r2scan": {"O": {"3": 45, "4": 18}, "Sn": {"5": 6, "6": 15}, "Zn": {"3": 1, "4": 16, "5": 4}}, "structure_before_relaxing_made_from_the_r2scan_host": {"lattice_angstrom": [[10.832, 0.157, 0.045], [0.161, 10.828, 0.126], [0.05, 0.124, 10.786]], "positions_angstrom": {"O1": [7.28, -0.57, 0.47], "O2": [10.28, 3.53, 4.04], "O3": [2.62, 6.85, 2.33], "O4": [10.74, 2.54, 8.62], "O5": [5.34, 1.03, 0.39], "O6": [4.28, 2.23, 5.21], "O7": [0.46, 10.65, 7.97], "O8": [9.92, 6.3, 5.51], "O9": [4.39, 8.04, 4.31], "O10": [1.92, 6.47, 4.87], "O11": [2.83, 9.47, 8.55], "O12": [0.17, 2.83, 1.3], "O13": [7.66, 4.17, 1.11], "O14": [9.12, 6.74, 0.62], "O15": [7.57, 5.59, 3.53], "O16": [1.75, 1.35, 4.8], "O17": [0.41, 8.41, 3.28], "O18": [4.75, 5.29, 4.32], "O19": [4.87, 3.87, 10.19], "O20": [6.71, 4.65, 6.32], "O21": [9.94, 0.94, 10.78], "O22": [2.7, 4.18, 1.03], "O23": [7.06, 5.13, 9.09], "O24": [1.08, 6.51, 10.76], "O25": [10.76, 5.83, 2.49], "O26": [5.93, 1.9, 8.03], "O27": [9.7, 0.95, 5.51], "O28": [4.84, 3.27, 2.33], "O29": [9.82, 4.44, -0.44], "O30": [8.26, 7.7, 7.91], "O31": [2.02, 3.95, 3.64], "O32": [3.64, 6.99, 9.78], "O33": [3.99, 10.4, 5.9], "O34": [1.18, 4.23, 6.24], "O35": [2.93, 9.92, 3.08], "O36": [1.48, 7.09, 7.54], "O37": [-1.18, 8.91, 6.09], "O38": [4.21, 9.32, 0.66], "O39": [2.71, 1.56, 2.23], "O40": [9.89, 5.79, 8.17], "O41": [9.67, 9.1, 1.05], "O42": [6.54, 8.41, 2.37], "O43": [10.62, 8.41, 9.11], "O44": [4.95, 7.73, 7.36], "O45": [5.39, 0.21, 3.29], "O46": [6.78, 7.31, 10.35], "O47": [8.55, 10.86, 8.56], "O48": [5.07, 6.04, 1.7], "O49": [1.81, 4.07, 9.32], "O50": [3.94, 4.8, 7.3], "O51": [1.45, 9.39, 5.44], "O52": [8.63, 10.2, 3.62], "O53": [1.51, 9.02, 11.17], "O54": [6.7, 10.35, 6.12], "O55": [0.16, 11.2, 2.95], "O56": [2.75, 1.19, 10.45], "O57": [2.77, 1.43, 7.46], "O58": [6.71, 7.42, 5.26], "O59": [8.24, 1.8, 1.86], "O60": [7.07, 2.43, 4.32], "O61": [7.81, 2.42, 9.65], "O62": [5.51, -0.72, 8.87], "O63": [8.64, 2.92, 6.92], "Sn64": [5.4, 8.87, 5.83], "Sn65": [10.45, 10.08, 4.61], "Sn66": [9.1, 2.76, 0.29], "Sn67": [3.53, 0.73, 3.95], "Sn68": [3.55, 4.93, 2.71], "Sn69": [5.7, 10.12, 1.67], "Sn70": [0.89, 2.21, 3.1], "Sn71": [9.3, 10.88, 1.84], "Sn72": [7.09, 3.52, 8.0], "Sn73": [5.95, 6.79, 3.45], "Sn74": [2.37, 8.17, 3.92], "Sn75": [1.81, 7.9, 9.37], "Sn76": [9.7, 1.3, 7.5], "Sn77": [2.15, 10.49, 6.96], "Sn78": [0.85, 4.44, 0.28], "Sn79": [6.75, 0.69, 9.56], "Sn80": [0.47, 5.12, 4.43], "Sn81": [0.2, 7.51, 1.44], "Sn82": [3.96, 2.6, 11.47], "Sn83": [10.29, 7.51, 7.21], "Zn84": [8.84, 2.72, 4.95], "Zn85": [5.46, 8.07, 9.18], "Zn86": [2.52, 2.88, 5.98], "Zn87": [5.37, 5.97, 6.77], "Zn88": [6.1, 5.05, 0.19], "Zn89": [3.61, 4.97, 9.21], "Zn90": [3.83, 7.4, 0.88], "Zn91": [5.63, 3.63, 4.93], "Zn92": [4.76, 1.12, 6.81], "Zn93": [10.32, 10.14, 9.84], "Zn94": [1.72, 2.03, 9.06], "Zn95": [7.82, 8.21, 0.88], "Zn96": [8.82, 5.42, 2.09], "Zn97": [2.51, 5.79, 6.59], "Zn98": [2.32, 10.43, 1.28], "Zn99": [7.88, -1.35, 7.1], "Zn100": [8.05, 5.95, 5.42], "Zn101": [3.93, 10.55, 9.74], "Zn102": [11.06, 4.34, 8.01], "Zn103": [6.79, 3.03, 2.44], "Zn104": [7.26, 11.3, 4.49], "La105": [8.54, 6.44, 9.51]}}, "gap_in_hse06_ev": 2.52, "gap_in_r2scan_ev": 1.28, "levels": [{"charges": "0/−1", "above_valence_edge_in_hse06_ev": 1.16, "below_conduction_edge_in_hse06_ev": 1.36, "above_valence_edge_in_r2scan_ev": 0.42, "notes_on_hse06": ["Here the spin changes on the atoms beside the La, and hardly on the La itself."]}], "vertical_levels": [{"from_charge": "0", "to_charge": "−1", "above_valence_edge_in_hse06_ev": 2.61, "below_conduction_edge_in_hse06_ev": -0.09, "notes_on_hse06": ["Here it lies within the conduction band."]}, {"from_charge": "−1", "to_charge": "0", "above_valence_edge_in_hse06_ev": 0.14, "below_conduction_edge_in_hse06_ev": 2.37}], "states_in_hse06": [{"charge": "0", "unpaired_electrons": 1, "carriers": "on or beside the defect", "lowest_of_the_charges_tried_at_fermi_levels": "below 1.16 eV", "formation_energy_in_r2scan_ev": -3.37, "bonds_of_the_added_La": "O at 2.29, O at 2.40, O at 2.43, O at 2.44, O at 2.46, O at 2.48, O at 2.64, O at 2.92 Å", "atoms_with_most_spin": [{"atom": "O46", "spin": 0.5, "from_the_added_atom_angstrom": 2.5, "bonds": "Zn at 1.88, Zn at 1.98, La at 2.46 Å"}, {"atom": "O30", "spin": 0.46, "from_the_added_atom_angstrom": 2.4, "bonds": "Zn at 1.92, Zn at 2.02, La at 2.40 Å"}], "other_minima": [{"uncorrected_energy_over_this_in_hse06_ev": 0.1, "unpaired_electrons": 1}, {"uncorrected_energy_over_this_in_hse06_ev": 0.36, "unpaired_electrons": 1}], "unpaired_electrons_tried_in_either_method": [1], "starts": {"HSE06": 3, "r²SCAN": 12}, "largest_force_ev_per_angstrom": 0.02, "relaxed_positions_of_atoms_that_moved_over_0.15_angstrom": {"O4": [10.83, 2.59, 8.42], "O8": [9.99, 6.37, 5.22], "O14": [9.07, 6.93, 1.26], "O15": [7.51, 5.44, 3.6], "O23": [6.8, 5.25, 9.03], "O24": [0.71, 6.52, 10.65], "O25": [10.97, 5.68, 2.42], "O30": [7.63, 8.0, 8.15], "O32": [3.44, 6.84, 9.86], "O36": [1.61, 6.99, 7.54], "O40": [9.8, 5.84, 7.74], "O41": [9.75, 9.24, 0.83], "O43": [10.56, 8.36, 8.89], "O46": [6.76, 7.72, 10.4], "O62": [5.41, -0.46, 8.77], "Sn83": [10.6, 7.45, 6.91], "Zn85": [5.81, 8.42, 8.94], "Zn87": [5.61, 6.0, 7.38], "Zn88": [6.07, 4.84, 0.19], "Zn95": [7.84, 8.37, 1.05], "Zn96": [8.91, 5.36, 2.32], "Zn97": [2.75, 5.77, 6.49], "La105": [8.8, 6.56, 9.68]}}, {"charge": "−1", "unpaired_electrons": 0, "lowest_of_the_charges_tried_at_fermi_levels": "above 1.16 eV", "formation_energy_in_r2scan_ev": -2.95, "correction_included_in_hse06_ev": 0.0, "bonds_of_the_added_La": "O at 2.30, O at 2.32, O at 2.47, O at 2.48, O at 2.48, O at 2.48, O at 2.64, O at 2.93 Å", "unpaired_electrons_tried_in_either_method": [0], "starts": {"HSE06": 1, "r²SCAN": 8}, "largest_force_ev_per_angstrom": 0.008, "relaxed_positions_of_atoms_that_moved_over_0.15_angstrom": {"O4": [10.87, 2.57, 8.41], "O8": [9.95, 6.35, 5.25], "O14": [9.07, 6.95, 1.29], "O15": [7.47, 5.46, 3.62], "O23": [6.84, 5.24, 8.94], "O24": [0.69, 6.52, 10.66], "O25": [10.95, 5.68, 2.43], "O30": [7.86, 7.98, 8.05], "O32": [3.39, 6.82, 9.9], "O40": [9.82, 5.8, 7.78], "O41": [9.77, 9.24, 0.8], "O42": [6.39, 8.47, 2.5], "O43": [10.58, 8.36, 8.91], "O46": [6.61, 7.35, 10.6], "Sn83": [10.51, 7.46, 6.97], "Zn85": [6.14, 8.3, 9.0], "Zn87": [5.6, 5.97, 7.37], "Zn90": [3.96, 7.38, 0.81], "Zn95": [7.68, 8.22, 1.08], "Zn96": [8.88, 5.37, 2.33], "Zn97": [2.71, 5.79, 6.5], "Zn99": [7.95, -1.25, 6.99], "La105": [8.78, 6.6, 9.67]}}]}